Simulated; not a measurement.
{"formula": "Ta4ZnGeC2", "space_group": "P-6m2", "property": "relaxed structure and formation energy", "method": {"name": "r²SCAN", "program": "dft", "known_error": "On alloys and other crystals with few anions or none in our tests, it missed measured formation enthalpies by 0.05 eV per atom and volumes by 1.5% on average. Its competing phases and elements may have used any of our builds. Put on one zero, their energies agreed within 0.13 meV per atom in nine of ten, but about one magnetic run in fifty ended in another state."}, "notes": ["A learned potential took the relaxation's first steps, and DFT finished it. No distortion of lower symmetry was looked for, except any that an order of spins or orbitals brings, so the crystal may be unstable against one.", "The values with spin–orbit coupling rest on a further run, with no atom moved. All the others leave it out.", "The hull is built from a list of measured and predicted phases of these elements, in the same method. Most of those were relaxed by a learned potential and then loosely by DFT, which in a few left the potential's cell as it was.", "In our tests the cohesive energies of 22 transition metals missed by 0.4 eV per atom on average, and a compound carries its elements' errors in proportion.", "The states at the Fermi level are averaged over about 0.1 eV.", "A label such as Ta1 counts that element's sites, in the structure's order.", "Our list of phases has no other structure of this formula, so none was compared."], "structure": {"cell": {"a": 3.18, "c": 12.972}, "sites": [["Ta", "2g", 0, 0, 0.3488], ["Ta", "2h", "1/3", "2/3", 0.1663], ["Zn", "1a", 0, 0, 0], ["Ge", "1d", "1/3", "2/3", 0.5], ["C", "2i", "2/3", "1/3", 0.2557]], "relaxed_in": "r²SCAN", "before_relaxation": {"source": "a calculated one from the Open Quantum Materials Database", "space_group": "P-6m2", "cell": {"a": 3.179, "c": 13.185}, "sites": [["Ta", "2g", 0, 0, 0.3468], ["Ta", "2h", "1/3", "2/3", 0.1658], ["Zn", "1a", 0, 0, 0], ["Ge", "1d", "1/3", "2/3", 0.5], ["C", "2i", "2/3", "1/3", 0.2544]]}}, "values": {"formation_energy_eV_per_atom": -0.467, "energy_above_hull_meV_per_atom": 69, "cohesive_energy_eV_per_atom": 7.02, "band_gap_eV": 0.0, "states_at_fermi_level_per_eV_per_atom": 0.4, "unenhanced_sommerfeld_coefficient_mJ_per_K2_per_mol_of_atoms": 0.94, "density_g_per_cm3": 12.95, "volume_Å3_per_atom": 14.2, "magnetic_order": "none", "formation_energy_with_spin_orbit_eV_per_atom": -0.47, "band_gap_with_spin_orbit_eV": 0.0, "states_at_fermi_level_with_spin_orbit_per_eV_per_atom": 0.39, "dimensions_of_bonding": 3, "is_polar": false, "nearest_neighbours_Å": {"Ta–C": 2.17, "Ta–Ge": 2.69, "Ta–Zn": 2.83}, "neighbours": {"Ta1": "3 C at 2.20 Å, 3 Ge at 2.69 Å and 9 Ta (3 at 3.00 and 6 at 3.18 Å)", "Ta2": "3 C at 2.17 Å, 3 Zn at 2.83 Å and 9 Ta (3 at 3.00 and 6 at 3.18 Å)", "Zn": "6 Ta at 2.83 Å and 6 Zn at 3.18 Å [anticuboctahedron]", "Ge": "6 Ta at 2.69 Å [distorted trigonal prism]", "C": "6 Ta (3 at 2.17 and 3 at 2.20 Å) [CTa₆ octahedron, angles 87 to 94°]"}, "shortest_distances_of_other_pairs_Å": {"Ge–Ge": 3.18}, "lowest_mixture_of_other_formulas": [{"formula": "Ta6C5", "space_group": "P3_112", "share_of_atoms": 0.412, "formation_energy_eV_per_atom": -0.718, "structure_is_by_analogy": true}, {"formula": "Ta3GeC", "space_group": "Cmcm", "share_of_atoms": 0.25, "formation_energy_eV_per_atom": -0.569, "structure_is_by_analogy": true}, {"formula": "Ta10Ge6C", "space_group": "P-31m", "share_of_atoms": 0.212, "formation_energy_eV_per_atom": -0.458, "structure_is_by_analogy": true}, {"formula": "Zn", "share_of_atoms": 0.125}], "energy_above_that_mixture_meV_per_atom": 69}, "notes_on_the_results": {"notes": ["Through its 3 C, each Ta shares edges with 3 Ta, and corners with 9 Ta (Ta–C–Ta 93 to 179°). That count leaves out Zn and Ge.", "The formation energy is relative to bcc Ta, hcp Zn, diamond Ge and graphite.", "No lower state came from starting with parallel spins."]}, "run_times": {"relaxation_and_ground_state": ["The learned potential PET-MAD, first guess at the structure, which DFT may not use (8 atoms): 13 s on 4 vCPUs (AMD EPYC).", "r²SCAN single point, 5 runs (8 atoms): from 8 s (363 k-points, light settings) to 18 s (1,024 k-points) on 4 vCPUs (AMD EPYC), summing to 61 s.", "r²SCAN relaxation (8 atoms, 432 k-points, 5 steps): 22 s on 4 vCPUs (AMD EPYC).", "r²SCAN single point with band energies (8 atoms, 432 k-points, bands at 164 k-points): 25 s on 4 vCPUs (AMD EPYC).", "r²SCAN single point with density of states (8 atoms, 243 k-points, 1,944-point k-mesh for the density of states): 18 s on 4 vCPUs (AMD EPYC).", "r²SCAN+SOC single point with density of states (8 atoms, 243 k-points, 1,944-point k-mesh for the density of states): 19 s on 16 vCPUs (AMD EPYC).", "Together these used 14 vCPU-minutes."]}}